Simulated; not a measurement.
{"formula": "C7H5Cl2O2Re", "space_group": "P2_1/m", "property": "spin–orbit splittings at the band edges", "method": {"name": "r²SCAN with spin–orbit coupling", "program": "dft", "known_error": "In our tests on 11 semiconductors with no atom heavier than tellurium, r²SCAN's split-off energies were typically 5% under the measured ones (in Carrier and Wei, arXiv:cond-mat/0403409), while its gaps are usually too narrow, and its spin splittings have had only one test against measurement (Sakano et al., arXiv:1205.3005)."}, "notes": ["The bands, and so the gap, were made self-consistent with spin–orbit coupling, with no atom moved.", "The crystal has an inversion, which with time reversal keeps every level twofold, so no band's spins are split.", "Coordinates of k are in the reciprocal axes of the conventional cell.", "The remaining notes are on the crystal's structure and ground state.", "In a crystal of molecules, the gap in r²SCAN+rVV10 was typically 35 to 45% narrower than by G₀W₀ in our tests."], "values": {"r²SCAN_gap_without_the_coupling_eV": 2.03, "r²SCAN_gap_with_the_coupling_eV": 2.03, "valence_top_at": "zone-boundary point k = (0.5, 0, 0)", "conduction_bottom_at": "zone-boundary point k = (0, 0, 0.5)", "valence_spin_splitting_meV": 0, "valence_spin_splitting_coefficient_α_eV_Å": 0, "conduction_spin_splitting_meV": 0, "conduction_spin_splitting_coefficient_α_eV_Å": 0}, "structure": {"cell": {"a": 6.127, "b": 11.831, "c": 6.129, "beta": 106.59}, "sites": [["Re", "2e", 0.0247, 0.25, 0.4919], ["H", "2e", 0.632, 0.25, 0.6639], ["H", "4f", 0.098, 0.5656, 0.2395], ["H", "4f", 0.3364, 0.1367, 0.9259], ["C", "2e", 0.8152, 0.25, 0.7307], ["C", "4f", 0.0408, 0.6525, 0.2184], ["C", "4f", 0.1888, 0.1907, 0.8755], ["C", "4f", 0.1687, 0.6471, 0.7169], ["O", "4f", 0.2829, 0.585, 0.844], ["Cl", "4f", 0.3001, 0.1165, 0.418]], "relaxed_in": "r²SCAN+rVV10", "starting_structure": "a measured one from the Crystallography Open Database"}, "ground_state": {"method": "r²SCAN+rVV10", "program": "dft", "energy_above_hull_meV_per_atom": 233, "magnetic_order": "none"}, "notes_on_the_results": {"notes": ["Without the coupling, neither edge is a threefold level that lies clear of the other bands, so no split-off energy is given.", "The remaining notes are on the crystal's structure and ground state.", "Its volume ends 7% smaller than in the measured structure from which it began. The calculation leaves out thermal and zero-point expansion."]}, "run_times": {"this_property": ["r²SCAN single point (34 atoms, 20 k-points): 22 s on 4 vCPUs (Intel Xeon).", "r²SCAN single point (34 atoms, 108 k-points): 22 s on 16 vCPUs (Intel Xeon).", "r²SCAN single point with band energies, 3 runs (34 atoms, 20 k-points): from 9 s (bands at 87 k-points) to 19 s (bands at 53 k-points) on 16 vCPUs, summing to 39 s.", "r²SCAN+SOC single point with band energies (34 atoms, 20 k-points, with a search for the band edges over many further k-points): 21 s on 16 vCPUs (Intel Xeon).", "Together these used 23 vCPU-minutes."]}}